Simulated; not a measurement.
{"formula": "SrCuGaF6", "space_group": "C2", "property": "relaxed structure and formation energy", "method": {"name": "r²SCAN", "program": "dft", "known_error": "On oxides and halides in our tests, it missed measured formation enthalpies by 0.07 eV per atom and volumes by 1% on average. Its competing phases and elements may have used any of our builds. Put on one zero, their energies agreed within 0.13 meV per atom in nine of ten, but about one magnetic run in fifty ended in another state."}, "notes": ["The hull is built from a list of measured and predicted phases of these elements, in the same method. Most of those were relaxed by a learned potential and then loosely by DFT, which in a few left the potential's cell as it was.", "In our tests the cohesive energies of 22 transition metals missed by 0.4 eV per atom on average, and a compound carries its elements' errors in proportion.", "A label such as F1 counts that element's sites, in the structure's order.", "The formation energy is relative to fcc Sr (ferromagnetic in r²SCAN, unlike the real metal; the moments lower that metal by about 8 meV per Sr atom), fcc Cu, α-Ga and F₂ molecules.", "Our list of phases has no other structure of this formula, so none was compared.", "r²SCAN puts Cu's and Ag's filled d levels too high, so such a compound's gap is typically 1 to 2 eV too narrow, and can close."], "structure": {"cell": {"a": 5.4, "b": 9.529, "c": 5.029, "beta": 92.37}, "sites": [["Sr", "2a", 0, 0, 0], ["Cu", "2b", 0, 0.3343, 0.5], ["Ga", "2b", 0, 0.673, 0.5], ["F", "4c", 0.1687, 0.5364, 0.3066], ["F", "4c", 0.1676, 0.8202, 0.3128], ["F", "4c", 0.24, 0.1802, 0.2406]], "relaxed_in": "r²SCAN", "before_relaxation": {"source": "a calculated one from the Alexandria database", "space_group": "C2", "cell": {"a": 5.441, "b": 9.75, "c": 5.096, "beta": 92.56}, "sites": [["Sr", "2a", 0, 0, 0], ["Cu", "2b", 0, 0.3354, 0.5], ["Ga", "2b", 0, 0.6718, 0.5], ["F", "4c", 0.1663, 0.5367, 0.3007], ["F", "4c", 0.1664, 0.8201, 0.3108], ["F", "4c", 0.2339, 0.1777, 0.2449]]}}, "values": {"formation_energy_eV_per_atom": -2.918, "energy_above_hull_meV_per_atom": 119, "cohesive_energy_eV_per_atom": 4.45, "band_gap_eV": 1.23, "gap_is_direct": false, "least_direct_gap_eV": 1.36, "density_g_per_cm3": 4.3, "volume_Å3_per_atom": 14.36, "magnetic_order": "none", "dimensions_of_bonding": 3, "is_polar": true, "nearest_neighbours_Å": {"Ga–F": 1.88, "Cu–F": 2.0, "Sr–F": 2.43}, "neighbours": {"Sr": "6 F (2 at 2.43, 2 at 2.44 and 2 at 2.47 Å) [SrF₆ octahedron, angles 80 to 104°]", "Cu": "6 F (2 at 2.00, 2 at 2.36 and 2 at 2.38 Å, the nearest two 172° apart)", "Ga": "6 F (4 at 1.88 and 2 at 1.93 Å) [GaF₆ octahedron]", "F1": "1 Ga at 1.88 Å, 1 Cu at 2.36 Å and 1 Sr at 2.43 Å", "F2": "1 Ga at 1.93 Å, 1 Cu at 2.00 Å (Ga–F–Cu 104°) and 1 Sr at 2.47 Å", "F3": "1 Ga at 1.88 Å, 1 Cu at 2.38 Å and 1 Sr at 2.44 Å"}, "shortest_distances_of_other_pairs_Å": {"Cu–Ga": 3.11, "Sr–Cu": 3.94, "Sr–Ga": 3.97}, "lowest_mixture_of_other_formulas": [{"formula": "SrGaF5", "space_group": "P2_1/c", "share_of_atoms": 0.778, "formation_energy_eV_per_atom": -3.512, "structure_is_by_analogy": true}, {"formula": "CuF2", "space_group": "P2_1/c", "share_of_atoms": 0.167, "formation_energy_eV_per_atom": -1.833, "structure_is_from": "the Materials Project"}, {"formula": "Cu", "share_of_atoms": 0.056}], "energy_above_that_mixture_meV_per_atom": 119}, "notes_on_the_results": {"notes": ["DFT reaches this structure both by itself and after a learned potential has taken the relaxation's first steps. No distortion of lower symmetry was looked for, except any that an order of spins or orbitals brings, so the crystal may be unstable against one.", "Through its 6 F, Sr shares corners with 6 Cu and 6 Ga. Through its 6 F, Cu shares edges with 3 Ga, and corners with 6 Sr. Through its 6 F, Ga shares edges with 3 Cu, and corners with 6 Sr.", "No moments survive from a start with parallel spins.", "The band gap is indirect, from the zone-boundary point k = (0, 1, 0) to Γ. The least direct gap lies at Γ. Here k is in the reciprocal axes of the conventional cell."]}, "run_times": {"relaxation_and_ground_state": ["The learned potential PET-MAD, first guess at the structure, which DFT may not use (9 atoms): 14 s on 4 vCPUs (Intel Xeon).", "r²SCAN single point, 3 runs (9 atoms): from 17 s (300 k-points) to 18 s (80 k-points, spin-polarised) on 4 vCPUs (AMD EPYC), summing to 53 s.", "r²SCAN relaxation (9 atoms, 135 k-points, 9 steps): 14 s on 16 vCPUs (AMD EPYC).", "r²SCAN relaxation (9 atoms, 45 k-points, 7 steps): 14 s on 4 vCPUs (AMD EPYC).", "r²SCAN single point with band energies, 2 runs (9 atoms, 80 k-points): 11 s (bands at 10 k-points) and 21 s (bands at 150 k-points) on 4 vCPUs (AMD EPYC).", "Together these used 11 vCPU-minutes."]}}